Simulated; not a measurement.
{"formula": "TlAuBr6", "space_group": "P-1", "property": "spin–orbit splittings at the band edges", "method": {"name": "r²SCAN with spin–orbit coupling", "program": "dft", "known_error": "In our tests on 11 semiconductors with no atom heavier than tellurium, r²SCAN's split-off energies were typically 5% under the measured ones (in Carrier and Wei, arXiv:cond-mat/0403409), while its gaps are usually too narrow, and its spin splittings have had only one test against measurement (Sakano et al., arXiv:1205.3005)."}, "notes": ["The bands, and so the gap, were made self-consistent with spin–orbit coupling, with no atom moved.", "The crystal has an inversion, which with time reversal keeps every level twofold, so no band's spins are split.", "Coordinates of k are in the reciprocal axes of the conventional cell.", "The remaining notes are on the crystal's structure and ground state.", "In our tests on compounds of Rh, Ir, Pd, Pt or Au with oxygen or a halogen, the gap in r²SCAN+rVV10 was typically 30 to 50% narrower than HSE06's, which may itself be too wide."], "structure": {"cell": {"a": 5.97, "b": 7.262, "c": 6.633, "alpha": 68.25, "beta": 72.52, "gamma": 81.96}, "sites": [["Tl", "1a", 0, 0, 0], ["Au", "1e", 0.5, 0.5, 0], ["Br", "2i", 0.0884, 0.7963, 0.3695], ["Br", "2i", 0.2632, 0.3807, 0.8298], ["Br", "2i", 0.4373, 0.8372, 0.7535]], "relaxed_in": "r²SCAN+rVV10", "starting_structure": "a calculated one from the Alexandria database"}, "values": {"r²SCAN_gap_without_the_coupling_eV": 1.28, "r²SCAN_gap_with_the_coupling_eV": 1.23, "valence_top_at": "zone-boundary point k = (0.5, 0.5, 0.5)", "conduction_bottom_at": "near k = (0.25, 0.37, 0.37)", "valence_spin_splitting_meV": 0, "valence_spin_splitting_coefficient_α_eV_Å": 0, "conduction_spin_splitting_meV": 0, "conduction_spin_splitting_coefficient_α_eV_Å": 0}, "ground_state": {"method": "r²SCAN+rVV10", "program": "dft", "energy_above_hull_meV_per_atom": 33, "magnetic_order": "none"}, "notes_on_the_results": {"notes": ["Without the coupling, neither edge is a threefold level that lies clear of the other bands, so no split-off energy is given."]}, "run_times": {"this_property": ["r²SCAN single point (8 atoms, 36 k-points): 7 s on 4 vCPUs (Intel Xeon).", "r²SCAN single point (8 atoms, 168 k-points): 6 s on 16 vCPUs (Intel Xeon).", "r²SCAN single point with band energies (8 atoms, 36 k-points, bands at 181 k-points): 6 s on 16 vCPUs (Intel Xeon).", "r²SCAN single point with band energies, 2 runs (8 atoms, 36 k-points): 11 s (bands at 82 k-points) and 12 s (bands at 45 k-points) on 4 vCPUs (Intel Xeon).", "r²SCAN+SOC single point with band energies (8 atoms, 36 k-points, with a search for the band edges over many further k-points): 8 s on 16 vCPUs (Intel Xeon).", "Together these used 7.3 vCPU-minutes."]}}